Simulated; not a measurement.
{"formula": "Ba4CeMn3O12", "space_group": "R-3m", "property": "magnetocrystalline anisotropy and orbital moments", "method": {"name": "r²SCAN with spin–orbit coupling, in the projected form, by second variation, without the spins' canting", "program": "dft", "known_error": "On insulators with first-row d³ or high-spin d⁵ ions in our tests, it missed the measured anisotropy by up to 0.35 meV per magnetic atom. On eight of those in the DFT code, second variation missed by up to 0.13 meV, which was half of that crystal's measured value, and gave the wrong sign for one with a tiny anisotropy. r²SCAN has no unique form for spins that can tilt. On 60 random magnets with small cells, in the DFT code but with older PAW data and coarser k-meshes, the spin–orbit part in its multicollinear form, which we trust less, differed from the projected form's by a median of 21%, and had the other sign for 6."}, "notes": ["These values belong to the calculated collinear order, which may well not be the real one, and another order would have others.", "In the calculated order, spins are opposed in all of the Mn1–Mn2 pairs at 2.50 Å. An element's sites are numbered as they come in the structure. The real crystal's pattern can be another.", "The anisotropy is for 0 K, and includes the dipolar energy. We haven't tested the orbital moments against measurements.", "The remaining notes are on the crystal's structure and ground state.", "In our tests on oxides, the gap in r²SCAN with a U missed measured ones by 0.5 eV on average, and was about as often too wide as too narrow.", "r²SCAN+U can choose the wrong magnetic order, or give one to a crystal that really has none."], "structure": {"cell": {"a": 5.815, "c": 28.768}, "sites": [["Ba", "6c", 0, 0, 0.1311], ["Ba", "6c", 0, 0, 0.2816], ["Ce", "3a", 0, 0, 0], ["Mn", "3b", 0, 0, 0.5], ["Mn", "6c", 0, 0, 0.4133], ["O", "18h", 0.1463, 0.8537, 0.4581], ["O", "18h", 0.1558, 0.8442, 0.6218]], "relaxed_in": "r²SCAN+U (U = 1 eV on Ce and 1.7 eV on Mn)", "starting_structure": "a measured one from the Crystallography Open Database"}, "values": {"anisotropy_constant_MJ_per_m3": -0.16, "anisotropy_energy_meV_per_magnetic_atom": -0.095, "easy_plane_at_right_angles_to": "c", "direction_is_clear_of_the_known_error": false, "orbital_moments_μB": {"spins along c": {"Mn1": -0.011, "Mn2": -0.018}, "spins along a": {"Mn1": -0.012, "Mn2": -0.018}}}, "ground_state": {"method": "r²SCAN+U", "program": "dft", "energy_above_hull_meV_per_atom": 0, "magnetic_order": "antiferromagnetic"}, "notes_on_the_results": {"notes": ["Spin–orbit coupling is added to the collinear state by second variation. In r²SCAN the spin moments within atomic spheres are Mn1 ±2.43, Mn2 ±2.44 μB. This calculation leaves out the U, so its moments and gap differ from the ground state's. Without spin–orbit coupling, and on a rough k-mesh, the gap is about 2.4 eV.", "The spins come out lying in the plane at right angles to c. Along c they cost 0.095 meV per magnetic atom more, so K = −0.162 MJ/m³. In our tests on insulators semilocal functionals have missed by as much as this K, so which direction is easiest is in some doubt. The order has less symmetry than the crystal, and this is for the domain whose spins are reversed by the shortest step along [110] and kept by that along a.", "In meV per magnetic atom, the energy along a less that along c is made of −0.047 from spin–orbit coupling in second variation and −0.048 from the dipolar fields between the atoms (without a sample's shape). Half the change in each element's spin–orbit energy is Ba +0.002, Ce −0.012, Mn −0.036, O +0.000. That splits what two elements cause together equally between them, and would add up to the first part if second order were exact.", "Orbital moments are means over a site's atoms, projected on orthogonalised (Löwdin) atomic orbitals, in second variation, and positive where parallel to the atom's spin.", "The dipolar part is summed over the spin density of the run without spin–orbit coupling. It leaves out each atom's field on itself, taking an atom to be all the points that lie nearest to it. With touching spheres as the atoms, it would be −0.051 meV per magnetic atom, in place of −0.048.", "In its projected form, r²SCAN sees the spin density only along the direction that is being tested, so a tilt of the spins away from that direction has no exchange field. Symmetry lets the spins cant when they lie along some of these directions. The projected form leaves out the energy of that canting, which can exceed the whole anisotropy, and reverse its sign. Second variation in the multicollinear form, which includes canting but can also give an ion a false anisotropy, above all one of spin ½, would make the whole energy along a less that along c −0.098 meV per magnetic atom, in place of −0.095.", "The finest k-mesh has 128 points, with a smearing of 0.05 eV. The directions are compared by their free energies at that smearing. The PAW data and the cutoff, of 594 eV, are the defaults of the DFT code."]}, "run_times": {"this_property": ["r²SCAN single point (40 atoms, 16 k-points, spin-polarised): 38 s on 8 vCPUs (Intel Xeon).", "NumPy and SciPy, dipolar sum over the spin density: 30 s on 8 vCPUs (Intel Xeon).", "r²SCAN single point with force-theorem magnetic anisotropy, continued from the converged state, 3 runs (40 atoms, 16 k-points, spin-polarised): from 90 s to 5.5 min (128-point k-mesh for the non-self-consistent bands) on 8 vCPUs (Intel Xeon), summing to 12 min.", "Together these used 1.8 vCPU-hours."]}}